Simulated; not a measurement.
{"formula": "LaYPd3", "space_group": "Cmcm", "property": "plasma frequency and Fermi velocity", "method": {"name": "r²SCAN", "program": "The DFT code and BoltzTraP2 26.3.1", "known_error": "In our tests on 28 metals, its plasma frequencies missed the measured ones by 13% in the median and were mostly too high, most of all in the magnets Fe and FeSn, at 1.7 and 2.6 times the measured."}, "notes": ["BoltzTraP2 interpolated the bands from 3232 irreducible k-points. The sums over the Fermi surface are at 300 K, without spin–orbit coupling. The plasma frequency is Drude's, unscreened. All electrons are taken to have one mean free path λ, which isn't calculated. Correlations that make electrons heavier are left out."], "structure": {"cell": {"a": 3.862, "b": 27.249, "c": 4.29}, "sites": [["La", "4c", 0, 0.0733, 0.25], ["Y", "4c", 0, 0.7941, 0.25], ["Pd", "4c", 0, 0.3741, 0.25], ["Pd", "4c", 0, 0.4711, 0.25], ["Pd", "4c", 0, 0.6872, 0.25]], "relaxed_in": "r²SCAN", "starting_structure": "a calculated one from the Alexandria database"}, "values": {"plasma_frequency_eV": 3.15, "rms_fermi_velocity_1e5_m_per_s": 3.86, "resistivity_times_mean_free_path_1e-16_ohm_m2": 22.1, "lowest_plasma_frequency_eV": 2.48, "highest_plasma_frequency_eV": 3.8, "resistivity_times_mean_free_path_along_best_axis_1e-16_ohm_m2": 15.7, "resistivity_times_mean_free_path_along_worst_axis_1e-16_ohm_m2": 31.6}, "ground_state": {"method": "r²SCAN", "program": "dft", "energy_above_hull_meV_per_atom": 54, "magnetic_order": "none"}, "notes_on_the_results": {"notes": ["The plasma frequency is 3.80 eV along c, 3.04 along a and 2.48 along b, with a root mean square of 3.15. On their own k-mesh, these sums have 0.58 states per eV and atom at the Fermi level.", "The resistivity times λ is 15.7 × 10⁻¹⁶ Ω m² along c, 24.8 along a and 31.6 along b, with a harmonic mean of 22.1."]}, "run_times": {"this_property": ["r²SCAN single point with band energies, 13 runs (10 atoms, 200 k-points): from 10 s (bands at 85 k-points) to 37 s (bands at 808 k-points) on 16 vCPUs, summing to 5.3 min.", "BoltzTraP2, band interpolation and Boltzmann transport, 4 runs (10 atoms, 6 bands): from 3 s (85 irreducible k-points) to 9 s (1,152 irreducible k-points) on 4 vCPUs (AMD EPYC), summing to 20 s.", "BoltzTraP2, band interpolation and Boltzmann transport (10 atoms, 6 bands, 3,232 irreducible k-points): 34 s on 32 vCPUs (AMD EPYC).", "Together these used 1.7 vCPU-hours."]}}